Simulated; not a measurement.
{"formula": "Ag8GeS6", "space_group": "Pna2_1", "property": "relaxed structure and ground state", "method": {"name": "RPBE", "program": "dft", "in_general": "The crystal is relaxed with density functional theory in a plane-wave PAW code, using RPBE, a GGA functional, with spin. DFT starts from a learned potential's guess (PET-MAD or PET-OMat) where that lies near the starting structure, and from the starting structure too where the guess goes far. A few collinear magnetic orders are tried wherever a moment survives, and the relaxation keeps the starting symmetry unless such an order lowers it. All this is at 0 K, for perfectly ordered crystals, without zero-point energy, spin–orbit coupling, a Hubbard U or long-range dispersion forces."}, "structure": {"cell": {"a": 15.526, "b": 7.834, "c": 11.022}, "sites": [["Ag", "4a", 0.0172, 0.0185, 0.0155], ["Ag", "4a", 0.066, 0.2407, 0.2306], ["Ag", "4a", 0.063, 0.561, 0.9245], ["Ag", "4a", 0.0933, 0.6376, 0.5762], ["Ag", "4a", 0.1279, 0.2759, 0.7664], ["Ag", "4a", 0.2303, 0.0056, 1], ["Ag", "4a", 0.2424, 0.8779, 0.6157], ["Ag", "4a", 0.2387, 0.6151, 0.8145], ["Ge", "4a", 0.1221, 0.7447, 0.2465], ["S", "4a", 0.0056, 0.736, 0.1245], ["S", "4a", 0.1143, 0.7935, 0.7662], ["S", "4a", 0.1245, 0.2606, 0.0003], ["S", "4a", 0.1186, 0.5125, 0.3709], ["S", "4a", 0.122, 0.9816, 0.3651], ["S", "4a", 0.2414, 0.7288, 0.1299]], "relaxed_in": "RPBE", "starting_structure": "a measured one from the Crystallography Open Database", "before_relaxation": {"space_group": "Pna2_1", "cell": {"a": 15.149, "b": 7.476, "c": 10.589}, "sites": [["Ag", "4a", 0.0169, 0.0104, 0], ["Ag", "4a", 0.0622, 0.2257, 0.2348], ["Ag", "4a", 0.0677, 0.5617, 0.9165], ["Ag", "4a", 0.0813, 0.5908, 0.5939], ["Ag", "4a", 0.127, 0.2231, 0.7741], ["Ag", "4a", 0.2237, 0, 0.9797], ["Ag", "4a", 0.2273, 0.8842, 0.5822], ["Ag", "4a", 0.2412, 0.6277, 0.8034], ["Ge", "4a", 0.1243, 0.7285, 0.2495], ["S", "4a", 0.0046, 0.73, 0.1295], ["S", "4a", 0.1136, 0.8131, 0.763], ["S", "4a", 0.1224, 0.2668, 0.009], ["S", "4a", 0.1225, 0.49, 0.3725], ["S", "4a", 0.1274, 0.9684, 0.3741], ["S", "4a", 0.2418, 0.7335, 0.1275]]}}, "values": {"volume_Å3_per_atom": 22.34, "density_g_per_cm3": 5.59, "formation_energy_eV_per_atom": -0.123, "band_gap_eV": 0.74, "least_direct_gap_eV": 0.74, "magnetic_order": "none"}, "measured": ["Measured at an unlisted temperature: a = 15.149 Å, b = 7.476 Å and c = 10.589 Å (Eulenberger, Monatshefte für Chemie - Chemical Monthly, 1977; COD 9009692). The relaxed volume is 11.8% larger. In the measured cell, the relaxed fractional coordinates put the farthest atom 0.45 Å from its measured place. One Ag atom's 3 nearest Ag in the measured crystal lie at a mean of 3.14 Å, and in the relaxed one the same atoms lie at a mean of 3.41 Å. One Ag atom's 4 nearest S in the measured crystal lie at a mean of 2.66 Å, and in the relaxed one the same atoms lie at a mean of 2.88 Å. Either the calculation or the measurement may be at fault, since published coordinates are often much less sure than the cell."], "notes_on_the_results": {"notes": ["Relaxed Ag₈GeS₆: space group Pna2_1, 60 atoms in the primitive cell, 22.34 Å³ per atom, 5.59 g/cm³", "Neighbours: Ag1 has 3 S (1 at 2.52, 1 at 2.53 and 1 at 2.72 Å) and 3 Ag (1 at 3.04, 1 at 3.26 and 1 at 3.32 Å). Ag2 has 4 S at 2.66 to 2.84 Å and 5 Ag at 3.04 to 3.41 Å [AgS₄ tetrahedron, angles 100 to 118°]. Ag3 has 4 S at 2.64 to 2.94 Å and 4 Ag at 3.01 to 3.33 Å. Ag4 has 3 S (1 at 2.45, 1 at 2.50 and 1 at 3.35 Å, the nearest two 162° apart) and 5 Ag at 3.01 to 3.33 Å [2 more S at 3.57 to 3.59 Å]. Ag5 has 3 S (1 at 2.55, 1 at 2.58 and 1 at 2.60 Å) and 2 Ag at 3.01 and 3.21 Å [AgS₃ trigonal plane]. Ag6 has 3 S (1 at 2.59, 1 at 2.60 and 1 at 2.74 Å) and 3 Ag (1 at 3.04, 1 at 3.21 and 1 at 3.32 Å). Ag7 has 3 S (1 at 2.59, 1 at 2.67 and 1 at 2.76 Å) and 3 Ag (2 at 3.01 and 1 at 3.21 Å). Ag8 has 2 S at 2.44 and 2.47 Å (170° apart) and 4 Ag at 3.01 to 3.32 Å. Ge has 4 S (2 at 2.26, 1 at 2.27 and 1 at 2.28 Å) [GeS₄ tetrahedron]. S1 has 1 Ge at 2.26 Å and 4 Ag (3 at 2.52 to 2.74 and 1 at 3.35 Å). S2 has 5 Ag at 2.44 to 2.84 Å. S3 has 6 Ag at 2.53 to 2.70 Å. S4 has 1 Ge at 2.28 Å and 4 Ag at 2.50 to 2.94 Å. S5 and S6 have 1 Ge at 2.26 to 2.27 Å and 3 Ag at 2.47 to 2.76 Å. The shortest Ag–Ge distance is 3.69 Å.", "DFT ends in this structure both from the starting structure and from a learned potential's guess.", "Formation energy: −0.123 eV per atom, from fcc Ag (space group Fm-3m), Ge (space group Fd-3m) and orthorhombic S₈ (space group Fddd).", "Magnetism: no moments survive from a start with parallel spins.", "Band gap (RPBE): 0.74 eV, direct, at Γ."]}, "run_times": {"this_calculation": ["The learned potential PET-MAD, first guess at the structure, which DFT may not use (60 atoms): 21 s on 4 vCPUs (AMD EPYC).", "RPBE single point, 5 runs (60 atoms): from 34 s (12 k-points, spin-polarised) to 73 s (36 k-points) on 16 vCPUs, summing to 4.1 min.", "RPBE relaxation, 2 runs (60 atoms): 58 s (12 k-points, 6 steps) and 96 s (16 k-points, 7 steps) on 16 vCPUs.", "RPBE single point with band energies, 2 runs (60 atoms, 16 k-points): 31 s (bands at 4 k-points) and 96 s (bands at 42 k-points) on 16 vCPUs (AMD EPYC).", "Together these used 2.4 vCPU-hours."]}}